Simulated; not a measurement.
{"step": "Ti(C2H4)Br3* → TiBr3* + C2H4*", "face": "Al₃Ti(110)", "about": "Part of a network of reactions for the thermal atomic layer deposition of Al3Ti on itself. The slab was cut from the crystal at rev-vdW-DF2's lattice (a = 3.833, c = 8.610 Å), and is 8.1 Å thick, with its lowest 57% of atoms held and Al outermost. In rev-vdW-DF2 it had the lowest surface energy of 23 endings of 9 low-index faces that aren't polar, each in its smallest cell, at chemical potentials midway between those of the film's equilibria with its two neighbouring solids. In rev-vdW-DF2's tests of this slab with Cl, CO and an adatom, a finer k-mesh than the energies' moved an energy of adsorption by up to 0.03 eV (1.9%), a wider cell (where the site was the same) by 0.007 eV (0.5%), and more held layers by 0.07 eV (4.5%), where the percentages are of those energies' mean size.", "method": "Plane-wave PAW DFT in our DFT code. rev-vdW-DF2 made the structures and vibrations, from starts that learned potentials proposed, and r²SCAN+rVV10, optB88-vdW and RPBE are single points on those structures. optB88-vdW is close kin to rev-vdW-DF2, so their agreement shows little, and RPBE has no dispersion, so it binds large fragments too weakly. A star marks what is adsorbed. Each fragment is alone in its cell on a clean face, where a film that grows is crowded and rough. Energies are electronic, with no zero-point energy unless they say so. The slab is Al66Ti18, with its lowest 48 atoms held, in a cell of 1.40 nm² by 25 Å, with a dipole correction. Its k-mesh is 2×2 shifted for structures and 3×3 shifted for energies, which are extrapolated from a Gaussian smearing of 0.2 eV. Each energy had a search for lower electronic states. rev-vdW-DF2's also tested for a magnet, and the other methods have spin only where it found one. Wavenumbers are with the slab held still, so by the reduced mass the stretch of a bond to one of its atoms is too low, by up to about half where that atom is much the lighter. Reactants and products are each at their lowest found, and apart, from runs that aren't among those timed here. Atoms count as bonded within 1.22 times the sum of their covalent radii plus 0.1 Å, and hollows of different stacking aren't told apart.", "search": "The learned potential PET-MAD began 32 scans, and refined the lowest, which it also tried at 24 other places. Another learned potential climbed from 32 copies of the lowest tops. DFT tried 1 of the lowest paths, and a lower one may exist. Moves between sites and conformers are taken to be faster than the step. One calculator jumped between all these structures, which is the likely cause of any warning on its trajectory's energy.", "known_errors": ["Against 15 barriers of small molecules on Ru, Rh, Ir and NiAl, derived from measurements (three are those of functionals that match molecular beams, one of them RPBE), the mean absolute error was 0.41 eV (46% of the mean size) in rev-vdW-DF2, 0.50 (55%) in r²SCAN+rVV10, 0.35 (39%) in optB88-vdW and 0.16 (18%) in RPBE. On average rev-vdW-DF2 put the 7 from the gas 0.56 eV (77%) too low, the 5 splittings on the surface 0.29 eV (31%) too low and the 3 recombinations 0.28 eV (22%) too high. In rev-vdW-DF2, 29 differences between them of over 0.2 eV (0.87 on average) were 58% off, and 86% had the right sign. So rev-vdW-DF2 missed our pass mark (0.2 eV and 25%, with differences under 50% off and 85% right in sign). RPBE met it. Trends between faces are barely tested. No measured case had a halogen, a precursor or a large ligand, or was on Mo or a silicide.", "In all 26 whole reactions that were checked against tabulated enthalpies (of metal halides, carbonyls and RuO₄), all four methods put the way from the gaseous precursor to the film too far uphill, by a mean 1.6 to 1.9 eV a molecule (47% to 57% of the mean size). Their spread doesn't show this error, and how it's shared among the steps is unknown.", "A random 162 steps were searched again on PET-MAD alone, about three times as hard and from another seed. In rev-vdW-DF2 its top was over 0.1 eV lower (about 14% of a typical barrier) in 24, and that much higher in 11. Only 10 of the lower ones were converged saddles that lead to the products, and those were at most 0.5 eV lower.", "As a test of the program alone, VASP made r²SCAN+rVV10 single points on the same structures for 1099 steps of smaller fragments without spin. Its barriers differed from our DFT code's by a mean 0.004 eV (0.6% of their mean size), and by at most 0.03."], "outcome": "The top is a saddle that was converged on DFT's forces, with a negative curvature along its mode. DFT relaxations from its two sides gave the structures before and after it. Those could stop at 0.05 eV/Å, so either may be a shelf and no true minimum.", "top_above_the_reactants_eV": {"rev-vdW-DF2": 0.53, "r²SCAN+rVV10": 0.54, "optB88-vdW": 0.5, "RPBE": 0.45, "range": "0.09 eV, 18% of their mean size (0.04 eV without RPBE)"}, "reaction_energy_eV": {"rev-vdW-DF2": 0.41, "r²SCAN+rVV10": 0.37, "optB88-vdW": 0.39, "RPBE": 0.32, "range": "0.09 eV, 24% of their mean size (0.04 eV without RPBE)", "signs": "agree"}, "rates": {"about": "By transition-state theory, at kT/h over the highest in free energy of the top and the two sides, with no tunnelling, diffusion or count of equivalent paths. Where two fragments meet, a constant is per site, and is to be multiplied by both coverages. The adsorbate's atoms vibrate harmonically on a rigid slab, with imaginary modes and those under 50 cm⁻¹ raised to that, which understates the entropy of what is loosely bound.", "°C": [200, 300, 400], "forward": {"rev-vdW-DF2_zero_point_change_to_the_top_eV": -0.02, "rev-vdW-DF2_prefactor_over_the_top_at_300_°C_per_s": "1.7e+13", "log10_rate_constant_per_s": {"rev-vdW-DF2": [7.7, 8.7, 9.4], "r²SCAN+rVV10": [7.7, 8.7, 9.4], "optB88-vdW": [8.1, 9.1, 9.7], "RPBE": [8.6, 9.4, 10.0], "range": [0.9, 0.7, 0.6], "range_without_RPBE": [0.4, 0.4, 0.3]}}, "backward": {"rev-vdW-DF2_zero_point_change_to_the_top_eV": 0.0, "rev-vdW-DF2_prefactor_over_the_top_at_300_°C_per_s": "4.2e+12", "log10_rate_constant_per_s": {"rev-vdW-DF2": [11.3, 11.6, 11.8], "r²SCAN+rVV10": [10.8, 11.2, 11.4], "optB88-vdW": [11.5, 11.7, 11.9], "RPBE": [11.2, 11.4, 11.6], "range": [0.7, 0.5, 0.5], "range_without_RPBE": [0.7, 0.5, 0.5]}}}, "in_rev-vdW-DF2": {"apart": {"Ti(C2H4)Br3*": "Ti to 4 Al and 1 Ti; Br to 1 Al (×3); C to 1 Al (×2)", "TiBr3*": "Ti to 4 Al and 1 Ti; Br to 1 Al (×3)", "C2H4*": "C to 1 Al (×2)"}, "along_the_path": {"before": {"eV_against_the_top_on_the_structures_mesh": -0.55, "parting_Ti1–C5_Å": 2.37, "bonded": "Ti to 4 Al and 1 Ti; Br to 1 Al (×3); C to 1 Al (×2)"}, "top": {"eV_against_the_top_on_the_structures_mesh": 0.0, "parting_Ti1–C5_Å": 3.83, "bonded": "Ti to 4 Al and 1 Ti; Br to 1 Al (×3); C to 1 Al (×2)"}, "after": {"eV_against_the_top_on_the_structures_mesh": -0.08, "parting_Ti1–C5_Å": 4.1, "bonded": "Ti to 4 Al and 1 Ti; Br to 1 Al (×3); C to 1 Al (×2)"}}, "at_the_top": {"bonds_to_the_slab_Å": {"Ti1–Ti(s)": [2.69], "Ti1–Al(s)": [2.86, 2.96, 2.96, 3.0], "Br2–Al(s)": [2.56], "Br3–Al(s)": [2.74], "Br4–Al(s)": [2.58], "C5–Al(s)": [2.05], "C8–Al(s)": [2.0]}, "own_bonds_Å": {"Ti1–Br2": 2.57, "Ti1–Br3": 2.47, "Ti1–Br4": 2.55, "C5–C8": 1.53}, "bader_charge_e": -2.19, "bader_charges_e": {"Ti1": 1.12, "Br2": -0.69, "Br3": -0.64, "Br4": -0.68, "C5": -0.64, "C8": -0.63}, "work_function_eV": {"clean": 4.3, "with_it": 4.55}, "d_band_centre_of_the_bonded_atoms_when_clean_eV": 1.23, "moment_of_the_cell_μB": 0.32, "largest_move_of_a_slab_atom_Å": 0.32, "wavenumbers_cm-1": "62i 33 46 50 71 80 87 106 113 124 150 185 218 223 278 402 467 535 596 913 949 965 1071 1173 1373 1380 2837 2910 2925 2981", "structure_Å": "Ti1 0.00 0.00 1.47; Br2 -1.66 1.65 2.53; Br3 1.97 1.05 2.53; Br4 -1.16 -1.97 2.60; C5 2.31 -3.04 1.76; H6 2.44 -4.12 1.51; H7 1.58 -3.02 2.59; C8 3.66 -2.40 2.04; H9 3.57 -1.44 2.56; H10 4.33 -3.05 2.64; Ti(s) 0.14 -0.08 -1.22; Al(s) -1.24 -2.28 0.05; Al(s) 1.54 2.07 0.03; Al(s) 1.47 -2.21 0.08; Al(s) -1.24 2.15 0.05; Al(s) 4.39 -2.07 0.21"}}, "doubts": ["Some of these results are doubtful; see the notes after them."], "notes_on_the_results": {"doubts": ["TiBr3* has a moment in r²SCAN+rVV10 that differs from rev-vdW-DF2's by over 2 μB, so that energy may include the slab's own magnetism.", "TiBr3* had the program's warning on its electronic state: unconfirmed state.", "The top has a moment in r²SCAN+rVV10 that differs from rev-vdW-DF2's by over 2 μB, so that energy may include the slab's own magnetism."]}, "run_times": ["a search for a fragment's poses with the learned potential PET-MAD (94 atoms): 690 s on 16 vCPUs (AMD EPYC).", "a search for a step's saddles with the learned potential PET-MAD (94 atoms): 1,152 s on 16 vCPUs (AMD EPYC).", "rev-vdW-DF2 search for a saddle and its ends in our DFT code, with the learned potential PET-MAD choosing the steps (94 atoms): 624 s on 16 vCPUs (AMD EPYC).", "rev-vdW-DF2 relaxation of a slab in our DFT code (84 atoms): 22 s on 16 vCPUs (AMD EPYC).", "rev-vdW-DF2 single point on a slab in our DFT code, with a search for lower electronic states, 3 runs (84 to 94 atoms): 16 to 390 s each on 16 vCPUs (AMD EPYC, Intel Xeon).", "r²SCAN+rVV10 single point on a slab in our DFT code, with a search for lower electronic states, 2 runs (84 to 94 atoms): 87 to 2,822 s each on 16 vCPUs (AMD EPYC).", "optB88-vdW single point on a slab in our DFT code, with a search for lower electronic states, 2 runs (84 to 94 atoms): 23 to 162 s each on 16 vCPUs (AMD EPYC).", "RPBE single point on a slab in our DFT code, with a search for lower electronic states, 2 runs (84 to 94 atoms): 21 to 158 s each on 16 vCPUs (AMD EPYC).", "searches for saddles and their ends with a learned potential, and not DFT (94 atoms): 32 s on one shared H100.", "rev-vdW-DF2 force constants of an adsorbate by finite differences in our DFT code, 2 runs (94 atoms): 565 to 691 s each on 16 vCPUs (AMD EPYC)."]}